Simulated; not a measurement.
{"formula": "Hf2V3Mn", "space_group": "R-3m", "property": "magnetic moments under pressure", "method": {"name": "r²SCAN, from cells of slightly less and more volume with the shape and atoms relaxed, at 0 K", "program": "dft", "known_error": "In our tests of r²SCAN on three strongly magnetic metals, the net moment's fall with pressure was within 12% of the measured one in two of them, but three times too small in YFe₂, and in 29 crystals whose d ln m/d ln V was 1 or more, another meta-GGA found no magnetic order in half, and typically differed by a factor of two in the rest."}, "notes": ["r²SCAN can give V, Cr or Mn moments that are too large, or that the real metal lacks, and may then make it far too soft. In one test, on ten metals in which a third or more of the atoms were of those elements and had at least 1 μB, three bulk moduli were 24 to 43% below the measured ones, and the rest within 18%.", "The values leave out spin–orbit coupling.", "The remaining notes are on the crystal's structure and ground state.", "r²SCAN can give a metal moments that are too large, or that the real one lacks, and can choose the wrong order."], "values": {"log_moment_slope_with_log_volume": 2.82, "hydrostatic_bulk_modulus_GPa": 119}, "structure": {"cell": {"a": 5.21, "c": 12.416}, "sites": [["Hf", "6c", 0, 0, 0.3748], ["V", "9d", 0.5, 0, 0.5], ["Mn", "3a", 0, 0, 0]], "relaxed_in": "r²SCAN", "starting_structure": "a calculated one from the Alexandria database"}, "ground_state": {"method": "r²SCAN", "program": "dft", "energy_above_hull_meV_per_atom": 0, "magnetic_order": "ferrimagnetic"}, "notes_on_the_results": {"notes": ["With 2% less and more volume (steps of 0.02 in ln V), and the shape and atoms relaxed, in the same magnetic order, the pressure changes by +2.43 and −2.32 GPa, which is a bulk modulus of 119 GPa. Each 1% of volume changes a by 0.24% and c by 0.53%.", "The integral of the spin density's size, which is 1.16 μB per atom, changes by −6.03% when squeezed and by +5.25% when stretched, so d ln m/d ln V is 2.82. The net moment changes by −0.051 and +0.031 μB per formula unit."]}, "run_times": {"this_property": ["r²SCAN relaxation in a fixed cell, 5 runs (6 atoms, 1,024 k-points, spin-polarised): from 13 s (1 step) to 23 s (3 steps) on 16 vCPUs (AMD EPYC), summing to 94 s."]}}